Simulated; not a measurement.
{"formula": "Hf3Ru3SiP2", "space_group": "P-62m", "property": "relaxed structure and formation energy", "method": {"name": "r²SCAN", "program": "dft", "known_error": "On compounds other than oxides and halides in our tests, it missed measured formation enthalpies by 0.06 eV per atom and volumes by 1.6% on average. Its competing phases and elements may have used any of our builds. Put on one zero, their energies agreed within 0.13 meV per atom in nine of ten, but about one magnetic run in fifty ended in another state."}, "notes": ["A learned potential took the relaxation's first steps, and DFT finished it. No distortion of lower symmetry was looked for, except any that an order of spins or orbitals brings, so the crystal may be unstable against one.", "The values with spin–orbit coupling rest on a further run, with no atom moved. All the others leave it out.", "The hull is built from a list of measured and predicted phases of these elements, in the same method. Most of those were relaxed by a learned potential and then loosely by DFT, which in a few left the potential's cell as it was.", "In our tests the cohesive energies of 22 transition metals missed by 0.4 eV per atom on average, and a compound carries its elements' errors in proportion.", "The states at the Fermi level are averaged over about 0.1 eV.", "The formation energy is relative to hcp Hf, hcp Ru, diamond Si and black P (measured enthalpies usually start from red P or else from white P, which lies higher).", "Our list of phases has no other structure of this formula, so none was compared."], "values": {"formation_energy_eV_per_atom": -1.142, "energy_above_hull_meV_per_atom": 0, "cohesive_energy_eV_per_atom": 6.63, "band_gap_eV": 0.0, "states_at_fermi_level_per_eV_per_atom": 0.45, "unenhanced_sommerfeld_coefficient_mJ_per_K2_per_mol_of_atoms": 1.05, "density_g_per_cm3": 11.37, "volume_Å3_per_atom": 15.07, "magnetic_order": "none", "formation_energy_with_spin_orbit_eV_per_atom": -1.142, "band_gap_with_spin_orbit_eV": 0.0, "states_at_fermi_level_with_spin_orbit_per_eV_per_atom": 0.45, "dimensions_of_bonding": 3, "is_polar": false, "nearest_neighbours_Å": {"Ru–P": 2.47, "Ru–Si": 2.47, "Hf–P": 2.7}, "neighbours": {"Hf": "4 P at 2.70 Å, 1 Si at 2.73 Å, 6 Ru (2 at 2.84 and 4 at 3.03 Å) and 4 Hf at 3.33 Å", "Ru": "2 P at 2.47 Å, 2 Si at 2.47 Å, 2 Ru at 2.76 Å and 6 Hf (2 at 2.84 and 4 at 3.03 Å)", "Si": "6 Ru at 2.47 Å and 3 Hf at 2.73 Å", "P": "3 Ru at 2.47 Å and 6 Hf at 2.70 Å [PRu₃Hf₆ tricapped trigonal prism]"}, "shortest_distances_of_other_pairs_Å": {"Si–Si": 3.78}, "lowest_mixture_of_other_formulas": [{"formula": "HfRuP", "space_group": "Pnma", "share_of_atoms": 0.667, "formation_energy_eV_per_atom": -1.158, "structure_is_by_analogy": true}, {"formula": "HfRuSi", "space_group": "Ima2", "share_of_atoms": 0.333, "formation_energy_eV_per_atom": -0.994, "structure_is_from": "the Materials Project"}], "energy_above_that_mixture_meV_per_atom": -39}, "structure": {"cell": {"a": 6.437, "c": 3.779}, "sites": [["Hf", "3f", 0.4235, 0, 0], ["Ru", "3g", 0.752, 0, 0.5], ["Si", "1a", 0, 0, 0], ["P", "2d", "1/3", "2/3", 0.5]], "relaxed_in": "r²SCAN", "before_relaxation": {"source": "a calculated one, made by putting other elements into a structure from the Materials Project or the Crystallography Open Database and relaxing it with the learned potential PET-OMat", "space_group": "P-62m", "cell": {"a": 6.453, "c": 3.799}, "sites": [["Hf", "3f", 0.425, 0, 0], ["Ru", "3g", 0.7516, 0, 0.5], ["Si", "1a", 0, 0, 0], ["P", "2d", "1/3", "2/3", 0.5]]}}, "notes_on_the_results": {"notes": ["Through its 4 P, Hf shares edges with 6 Hf, and corners with 8 Hf (Hf–P–Hf 138°). That count leaves out Ru and Si.", "The relaxed crystal is itself among the listed phases, one from our own calculations.", "No lower state came from starting with parallel or opposed spins."]}, "run_times": {"relaxation_and_ground_state": ["The learned potential PET-MAD, first guess at the structure, which DFT may not use (9 atoms): 16 s on 4 vCPUs (AMD EPYC).", "r²SCAN single point, 8 runs: from 11 s (9 atoms, 360 k-points, light settings) to 43 s (18 atoms, 180 k-points, spin-polarised, light settings) on 4 vCPUs (AMD EPYC), summing to 3.0 min.", "r²SCAN single point, 3 runs (18 atoms, 180 k-points, spin-polarised, light settings): 23 to 31 s each on 16 vCPUs (AMD EPYC), summing to 80 s.", "r²SCAN relaxation (9 atoms, 360 k-points, 5 steps): 23 s on 4 vCPUs (AMD EPYC).", "r²SCAN relaxation (9 atoms, 832 k-points, 3 steps): 11 s on 16 vCPUs (AMD EPYC).", "r²SCAN single point with band energies (9 atoms, 396 k-points, bands at 144 k-points): 26 s on 4 vCPUs (AMD EPYC).", "r²SCAN single point with density of states (9 atoms, 200 k-points, 1,600-point k-mesh for the density of states): 20 s on 4 vCPUs (AMD EPYC).", "r²SCAN+SOC single point with density of states (9 atoms, 200 k-points, 1,600-point k-mesh for the density of states): 28 s on 16 vCPUs (AMD EPYC).", "Together these used 49 vCPU-minutes."]}}